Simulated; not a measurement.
{"property": "the formation energy and dipole of a step, from a vicinal face", "crystal": "fcc Pt", "terrace": "(111)", "step": "the open step along [11-2]", "vicinal_face": "(243)", "PBEsol_sizes_ang": {"terraces' width": 8.31, "step's period": 4.8, "step's height": 2.26}, "series": ["The open step along [11-2] on Pt(111), by the terraces' width", "The open step along [11-2] between (111) terraces, on the (243) faces of fcc crystals, by the crystal"], "method": "Plane-wave PAW DFT in VASP 6.6.1, in r²SCAN+rVV10, PBEsol, RPBE and LDA, with the dataset Pt (made for PBE), a cutoff of 400 eV and 0.3 eV of first-order Methfessel–Paxton smearing, from which the energies are extrapolated to none. In rVV10, b is 11.95. PBEsol relaxed the atoms, keeping their symmetry, until no force passed 0.007 eV/Å, with rough real-space projectors and 18 k-points in the whole zone. Each method's energy is a single point on that structure, stretched to the method's own bulk lattice, on 96 k-points in PBEsol and as dense a mesh in the others. Each slab's energy includes a small correction for the truncation of its Ewald sum. The runs have no spin. There is no spin–orbit, zero-point or thermal term. No reconstruction was tried, though some real faces and edges have one.", "definitions": "A vicinal face is a regular staircase of terraces and steps, each one layer high. The step's energy is the face's energy less that of its terraces, for each period or length of step, so it includes the steps' interaction at this spacing. The terraces' part is read from a straight line through the energies of relaxed flat slabs of 4 to 11 layers, whose single points have 1600 k-points, at as many Pt atoms for the area projected on the terrace. That fit, and the mean that gives the terrace's work function, weight the thicker slabs more. The dipole is the fall in the work function from the flat terrace's, times the face's area for each period of step and the vacuum's permittivity, and is positive with its positive end outward. Each slab was cut from the bulk crystal with a centre of inversion, so that its two faces are alike, and no atom is held. Lengths are in Å, and atoms are listed from the outermost in. Neighbours are those within 3.32 Å as cut. An atom's move and the mean change in its distances to them are from the slab as cut. Its d centre is the mean energy of its filled d states, relative to the Fermi level.", "known_errors": "This method missed our check against 13 measured step energies, some of which are free energies at high temperature. r²SCAN+rVV10's median error was 17% (PBEsol 11%, LDA 14%, RPBE 41%), within our mark of 20%, but only 61% of clearly different pairs came in the right order, where we asked for 80%. Its eight values on Cu, Ag, Pt and Pb were all within 20%, and two on TiN(100) within 31%. On Nb(110) it was five times the measured value, whose surface probably held oxygen. Its dipoles were 28% under the measured one on Cu(111), and 76% under on Pt(111). In PBEsol tests, steps' energies on Cu(111), Cu(100), Ru(0001), Mo(110) and Ir(111) stayed within ±1.5% in slabs 16 to 24 Å thick. Al's were up to 17% higher at 18 Å than at 24 Å with a denser k-mesh and wider smearing, and their dipoles were up to 3.5 times as large, or of the other sign. From 24 to 36 Å, four of Al's then stayed within ±3%, though their dipoles still moved by 10 to 28%. One on Ir(110) varied by ±9% from 18 to 30 Å, one on Pb(100) by ±10% from 18 to 24 Å, and one on Pb(111) by ±13% from 18 to 36 Å. On wide terraces of Cu and Ag, a k-mesh 1.7 times as dense each way moved them by 1 to 3%. Relaxing in each method moved those on Cu, Ru, Mo and TiN(100) by at most 0.5%. None of 13 steps found a lower structure when shaken in a cell twice as long.", "step_energy_meV_per_period": {"r²SCAN+rVV10": 757, "PBEsol": 801, "RPBE": 559, "LDA": 851}, "step_energy_meV_per_ang": {"r²SCAN+rVV10": 157.0, "PBEsol": 167.0, "RPBE": 114.4, "LDA": 178.1}, "agreement": "The methods agree on its sign, and their range is 39% of their mean.", "changes_in_PBEsol's_energy_per_period_in_numerical_checks": {"a slab about 13 Å thick in place of 18": "-11 meV (1%)", "a k-mesh about 1.25 times as coarse each way": "-8 meV (1%)", "the two flat slabs of the nearest thicknesses in place of the line through all": "-12 meV (1%)"}, "trial_with_spin": "In r²SCAN+rVV10, on the relaxation's k-mesh and begun with 1 μB on each transition-metal atom, the thinner slab kept no moment over 0.05 μB.", "vicinal_face's_surface_energy_J_per_m2": {"r²SCAN+rVV10": 2.244, "PBEsol": 2.084, "RPBE": 1.439, "LDA": 2.256}, "vicinal_face's_work_function_eV": {"r²SCAN+rVV10": 5.59, "PBEsol": 5.59, "RPBE": 5.33, "LDA": 5.84}, "step_dipole_debye_per_period": {"r²SCAN+rVV10": 0.266, "PBEsol": 0.258, "RPBE": 0.238, "LDA": 0.251}, "change_in_PBEsol's_dipole_on_the_thinner_slab": "+0.018 debye (7%)", "in_PBEsol": {"missing_neighbours_per_period_beyond_the_terraces'": 4.0, "estimate_from_the_terrace's_energy_and_square_roots_of_neighbour_counts_meV_per_period": 1161, "fall_in_the_step's_energy_by_relaxation_meV_per_period": 436, "slab": {"face": "(243)", "atoms": {"Pt": 48}, "thickness_in_the_terrace's_layers": 8.0, "cell_ang": [[4.797, 0.0, 0.0], [-1.599, 8.61, 0.0], [0.0, 0.0, 29.1]], "upper_face's_atoms_that_lack_neighbours": ["Pt at 3.59 5.36 22.87; 6 neighbours; moved by -0.01 -0.21 -0.22; bonds -3.8%; d centre -2.54 eV", "Pt at 1.18 4.12 22.60; 8 neighbours; moved by -0.02 -0.11 -0.13; bonds -1.4%; d centre -2.74 eV", "Pt at 3.59 2.80 22.32; 9 neighbours; moved by +0.00 -0.09 -0.05; bonds -0.9%; d centre -2.87 eV", "Pt at 1.19 1.50 22.01; 9 neighbours; moved by -0.01 -0.06 +0.01; bonds -0.7%; d centre -2.82 eV", "Pt at 3.57 0.22 21.71; 9 neighbours; moved by -0.02 +0.00 +0.07; bonds -0.7%; d centre -2.82 eV", "Pt at -0.43 7.51 21.47; 10 neighbours; moved by -0.03 +0.02 +0.19; bonds +0.5%; d centre -2.91 eV", "Pt at 1.92 6.24 21.01; 11 neighbours; moved by -0.07 +0.08 +0.10; bonds +0.4%; d centre -3.11 eV"]}}, "terrace's_surface_energy_J_per_m2": {"r²SCAN+rVV10": 2.025, "PBEsol": 1.837, "RPBE": 1.275, "LDA": 1.993}, "terrace's_work_function_eV": {"r²SCAN+rVV10": 5.83, "PBEsol": 5.82, "RPBE": 5.54, "LDA": 6.07}, "bulk_lattices_ang": {"r²SCAN+rVV10": {"a": 3.935}, "PBEsol": {"a": 3.917}, "RPBE": {"a": 3.991}, "LDA": {"a": 3.902}}, "run_times": ["r²SCAN+rVV10 fit of a bulk lattice, in VASP (1 atoms): 153 s on 16 vCPUs (AMD EPYC).", "PBEsol fit of a bulk lattice, in VASP (1 atoms): 38 s on 16 vCPUs (AMD EPYC).", "RPBE fit of a bulk lattice, in VASP (1 atoms): 43 s on 16 vCPUs (AMD EPYC).", "LDA fit of a bulk lattice, in VASP (1 atoms): 37 s on 16 vCPUs (AMD EPYC).", "PBEsol relaxation of a slab, in VASP, 2 runs (34 to 48 atoms): 710 to 1,704 s each on 32 vCPUs (AMD EPYC).", "r²SCAN+rVV10 single point of a slab, in VASP, 2 runs (34 to 48 atoms): 1,052 to 6,251 s each on 32 vCPUs (AMD EPYC, Intel Xeon).", "PBEsol relaxation of a slab, in VASP, 8 runs (4 to 11 atoms): 54 to 413 s each on 16 vCPUs (AMD EPYC, Intel Xeon).", "r²SCAN+rVV10 single point of a slab, in VASP, 8 runs (4 to 11 atoms): 139 to 958 s each on 16 vCPUs (AMD EPYC, Intel Xeon).", "PBEsol single point of a slab, in VASP, 5 runs (34 to 48 atoms): 546 to 2,312 s each on 32 vCPUs (AMD EPYC, Intel Xeon).", "PBEsol single point of a slab, in VASP, 14 runs (4 to 11 atoms): 28 to 341 s each on 16 vCPUs (AMD EPYC, Intel Xeon).", "RPBE single point of a slab, in VASP (48 atoms): 2,506 s on 32 vCPUs (AMD EPYC).", "RPBE single point of a slab, in VASP, 9 runs (4 to 11 atoms): 38 to 425 s each on 16 vCPUs (AMD EPYC, Intel Xeon).", "LDA single point of a slab, in VASP, 2 runs (48 atoms): 1,817 to 2,977 s each on 32 vCPUs (AMD EPYC).", "LDA single point of a slab, in VASP, 14 runs (4 to 11 atoms): 36 to 384 s each on 16 vCPUs (AMD EPYC, Intel Xeon)."]}